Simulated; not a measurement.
{"formula": "SrRu2AsP", "space_group": "I4mm", "property": "optical response and colour of a metal", "method": {"name": "r²SCAN", "program": "dft", "known_error": "In our tests on 21 metals, its reflectance near 633 nm missed the measured one by 4 percentage points in the median, but by 19 to 28 in copper, TiN and AuAl₂, and in an earlier test by 38 in VN."}, "notes": ["The spectrum is that of independent particles, without local fields or spin–orbit coupling. The free electrons' damping isn't calculated, but taken as 0.1 eV. The transitions between bands are smeared by 0.1 eV, and their lifetimes, which would smooth peaks and dips, are left out.", "A reflectance is a flat surface's at normal incidence, and the colour is that of its mirror reflection in daylight. They and ε are means over polarisations. The film is free-standing and has that mean ε, and the sunlight is AM1.5G. The sphere is far smaller than the wavelength, and a value for a range is a mean over photon energy. The dip is the lowest clear local minimum from 390 to 750 nm, and its place is only rough.", "The lowest plasmon is taken as the first energy at which ε₁ rises through zero with an ε₂ under 2, or under 5 if that zero is sharp. The strongest peak of energy loss can lie far higher. Over 8 eV ε₁ often grazes zero, so the plasmon can be many eV wide, and another zero could have counted. Its energy hasn't been tested against measurement."], "structure": {"cell": {"a": 4.09, "c": 11.423}, "sites": [["Sr", "2a", 0, 0, 0], ["Ru", "4b", 0, 0.5, 0.2428], ["As", "2a", 0, 0, 0.3565], ["P", "2a", 0, 0, 0.6501]], "relaxed_in": "r²SCAN", "starting_structure": "a calculated one from the Open Quantum Materials Database"}, "values": {"unscreened_plasma_energy_of_free_electrons_eV": 3.58, "least_unscreened_plasma_energy_over_polarisations_eV": 3.29, "polarisation_of_plasmon_and_onset": "across c", "lowest_plasmon_eV": 17.92, "interband_onset_eV": null, "reflectance_percent": {"450 nm": 43, "550 nm": 40, "633 nm": 41, "650 nm": 42}, "permittivity_at_633_nm": {"ε1": 5.3, "ε2": 13}, "dip_in_reflectance": {"wavelength_nm": 570, "reflectance_percent": 40}, "interband_ε2": {"0.5 eV": 13, "0.75 eV": 11, "1 eV": 12, "1.25 eV": 11, "1.5 eV": 19, "2 eV": 13, "3 eV": 12, "5 eV": 7.7}, "colour_CIELAB": {"L*": 70, "a*": 0, "b*": -2, "C*": 3}, "sunlight_absorbed_by_an_opaque_piece_percent": 55, "daylight_through_a_10_nm_film_percent": 32, "width_of_hyperbolic_range_eV": 0.0, "absorption_of_a_small_sphere_in_water_um2_per_um3": {"400 to 700 nm": 17, "700 to 1350 nm": 6.6}, "mean_interband_ε2_from_800_to_2500_nm": 12}, "ground_state": {"method": "r²SCAN", "program": "dft", "energy_above_hull_meV_per_atom": 0, "magnetic_order": "none"}, "notes_on_the_results": {"notes": ["The free electrons' plasma energy is 3.58 eV (3.7 across c and 3.3 along c). The plasmon is given for light polarised across c, where the crystal conducts best. That polarisation's ε₁ first rises through zero at 0.80 eV, but with an ε₂ of 11 that is too damped to count as a plasmon. The lowest zero that is sharp, or has little loss, is the plasmon at 17.92 eV.", "Up to 8 eV, the mean ε₂ of the transitions between bands has local peaks of 19 at 1.6 eV and 8.4 at 4.9 eV. For light polarised across c, the ε₂ of the transitions between bands is already over 1 at 0.3 eV, the lowest energy that is looked at, so no onset is given. A clear window, in which it stays under 1 just above the plasmon, is looked for only where the plasmon lies under 5 eV.", "At 633 nm, by axis, ε is 7.4 + 16i across c and 1.3 + 7.2i along c. Depending on the polarisation, it reflects 45% across c and 33% along c, a contrast of 12 points.", "Between 0.5 and 5 eV, a small sphere of it in water absorbs with its most prominent peak at 3.52 eV, where its cross-section for each volume is 33 μm² per μm³ and ε is −1.3 + 8.6i for the polarisation that absorbs most. By 5 eV that cross-section has risen further, to 46. The sphere's plasmon needs ε₁ near −3.5 and a small ε₂.", "From 4.86 eV to 6.18 eV, ε₁ is negative for one polarisation and positive for another, and that is the widest of several such stretches. But to count as hyperbolic it has to be larger in size than ε₂ in both, and no such range is 0.05 eV wide. Within that stretch it comes nearest at 5.08 eV, where ε is −1.1 + 7.7i across c and 8.0 + 6.9i along c."]}, "run_times": {"this_property": ["r²SCAN single point with independent-particle optics (5 atoms, 800 k-points, 400-point k-mesh for the optics, 77 bands, k·p interpolation between the k-points): 50 s on 4 vCPUs (AMD EPYC)."]}}